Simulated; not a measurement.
{"formula": "Ba3O2(PO4)", "space_group": "Cm", "property": "relaxed structure and formation energy", "method": {"name": "r²SCAN", "program": "dft", "known_error": "On oxides and halides in our tests, it missed measured formation enthalpies by 0.07 eV per atom and volumes by 1% on average. Its competing phases and elements may have used any of our builds. Put on one zero, their energies agreed within 0.13 meV per atom in nine of ten, but about one magnetic run in fifty ended in another state."}, "notes": ["A learned potential took the relaxation's first steps, and DFT finished it. No distortion of lower symmetry was looked for, except any that an order of spins or orbitals brings, so the crystal may be unstable against one.", "The hull is built from a list of measured and predicted phases of these elements, in the same method. Most of those were relaxed by a learned potential and then loosely by DFT, which in a few left the potential's cell as it was.", "A label such as Ba1 counts that element's sites, in the structure's order.", "The formation energy is relative to bcc Ba, black P (measured enthalpies usually start from red P or else from white P, which lies higher) and O₂ molecules.", "Our list of phases has no other structure of this formula, so none was compared.", "Its gap is called direct or indirect in the zone of the magnetic cell, which is twice as large as the crystal's primitive cell and folds its bands.", "Where the moments lie on non-metals, the gap in r²SCAN can be far narrower than a hybrid functional's.", "r²SCAN can choose the wrong magnetic order, or give one to a crystal that really has none."], "caution": "Some of these results are doubtful; see the notes after them.", "values": {"formation_energy_eV_per_atom": -2.798, "energy_above_hull_meV_per_atom": 115, "cohesive_energy_eV_per_atom": 5.45, "band_gap_eV": 1.46, "gap_is_direct": false, "least_direct_gap_eV": 1.49, "density_g_per_cm3": 4.68, "volume_Å3_per_atom": 19.13, "magnetic_order": "antiferromagnetic", "kind_of_order_is_decided_in_this_method": true, "net_moment_μB_per_formula_unit": 0.0, "dimensions_of_bonding": 3, "is_polar": true, "nearest_neighbours_Å": {"P–O": 1.54, "Ba–O": 2.5}, "neighbours": {"Ba1": "7 O at 2.58 to 2.91 Å", "Ba2": "7 O (4 at 2.65, 2 at 2.90 and 1 at 3.04 Å)", "Ba3 and Ba4": "7 O (6 at 2.50 to 2.92 and 1 at 3.40 to 3.48 Å) [2 more O at 4.00 to 4.10 Å]", "P1 and P2": "4 O at 1.54 to 1.56 Å", "O1, O4, O7 and O8": "1 P at 1.54 to 1.56 Å and 3 Ba at 2.72 to 3.04 Å", "O2 and O3": "1 P at 1.55 Å and 4 Ba (2 at 2.90 to 2.92 and 2 at 3.40 to 3.48 Å)", "O5 and O6": "4 Ba at 2.50 to 2.65 Å"}, "shortest_distances_of_other_pairs_Å": {"Ba–P": 3.44, "Ba–Ba": 3.96}, "lowest_mixture_of_other_formulas": [{"formula": "Ba3(PO4)2", "space_group": "R-3m", "share_of_atoms": 0.65, "formation_energy_eV_per_atom": -3.151, "structure_is_from": "the Materials Project"}, {"formula": "BaO", "space_group": "Fm-3m", "share_of_atoms": 0.2, "formation_energy_eV_per_atom": -2.759, "structure_is_from": "the Materials Project"}, {"formula": "BaO2", "space_group": "I4/mmm", "share_of_atoms": 0.15, "formation_energy_eV_per_atom": -2.087, "structure_is_from": "the Materials Project"}], "energy_above_that_mixture_meV_per_atom": 115}, "structure": {"cell": {"a": 13.269, "b": 10.46, "c": 5.514, "beta": 90.54}, "sites": [["Ba", "2a", 0, 0, 0], ["Ba", "2a", 0.2146, 0, 0.5056], ["Ba", "4b", 0.0029, 0.3059, 0.4736], ["Ba", "4b", 0.2311, 0.3041, 0.9773], ["P", "2a", 0.4147, 0, 0.9303], ["P", "2a", 0.8108, 0, 0.4425], ["O", "2a", 0.4065, 0, 0.2103], ["O", "2a", 0.5258, 0, 0.8457], ["O", "2a", 0.7006, 0, 0.3462], ["O", "2a", 0.8149, 0, 0.7223], ["O", "4b", 0.1048, 0.1637, 0.757], ["O", "4b", 0.1172, 0.1618, 0.2162], ["O", "4b", 0.3616, 0.1206, 0.8239], ["O", "4b", 0.3652, 0.3789, 0.3453]], "relaxed_in": "r²SCAN", "before_relaxation": {"source": "a calculated one from the Alexandria database", "space_group": "Cmc2_1", "cell": {"a": 10.545, "b": 13.484, "c": 5.633}, "sites": [["Ba", "4a", 0, 0.1059, 0], ["Ba", "8b", 0.196, 0.3849, 0.0295], ["P", "4a", 0, 0.3014, 0.5739], ["O", "4a", 0, 0.2976, 0.2969], ["O", "4a", 0, 0.4102, 0.6702], ["O", "8b", 0.121, 0.2472, 0.673], ["O", "8b", 0.1629, 0.0073, 0.2671]]}}, "notes_on_the_results": {"notes": ["The crystal's relaxation began in space group Cmc2_1 with 20 atoms in the primitive cell, and didn't keep that symmetry.", "Through their 7 O, Ba1 and Ba2 each share edges with 8 Ba and 1 P, and corners with 2 Ba and 1 P. Through their 7 O, Ba3 and Ba4 each share a face with 1 Ba, edges with 5 Ba and 1 P, and corners with 5 Ba and 3 P. Through its 4 O, each P shares edges with 3 Ba, and corners with 7 Ba.", "Against the structure on which the magnetic orders were first compared, the lowest one's relaxation strains the crystal by up to 1.1% and shifts atoms by up to 0.12 Å."]}, "run_times": {"relaxation_and_ground_state": ["The learned potential PET-MAD, first guess at the structure, which DFT may not use (20 atoms): 21 s on 4 vCPUs (AMD EPYC).", "r²SCAN single point, 2 runs (20 atoms): 26 s (80 k-points, light settings) and 29 s (32 k-points, spin-polarised) on 4 vCPUs (AMD EPYC).", "r²SCAN single point, 30 runs (spin-polarised): from 12 s (20 atoms, 80 k-points, light settings) to 2.5 min (40 atoms, 128 k-points) on 16 vCPUs (AMD EPYC), summing to 22 min.", "r²SCAN relaxation, 6 runs (spin-polarised): from 30 s (20 atoms, 120 k-points, 6 steps) to 3.8 min (40 atoms, 60 k-points, 5 steps) on 16 vCPUs (AMD EPYC), summing to 12 min.", "r²SCAN single point with band energies, 2 runs (40 atoms, 128 k-points, spin-polarised): 2.5 min (bands at 29 k-points) and 3.1 min (bands at 36 k-points) on 16 vCPUs (AMD EPYC).", "Together these used 11 vCPU-hours."]}}